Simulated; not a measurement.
{"formula": "GdCd4O(BO3)3", "space_group": "Cm", "property": "the band gap in LAK, TASK, mTASK or HLE17, semilocal stand-ins for a hybrid", "method": {"name": "a meta-GGA made for gaps, starting from the crystal as relaxed in r²SCAN", "program": "VASP 6.6.1", "settings": {"functional": "mTASK"}, "in_general": "Each meta-GGA is self-consistent on the ground state's structure and magnetic order, without spin–orbit coupling. Against measured gaps, our mean signed errors for s–p semiconductors and for insulators over 4.5 eV were: TASK +0.1 and −0.5 eV, mTASK +0.4 and +0.5, LAK −0.2 and −2.4, HLE17 −0.3 and −1.7, and r²SCAN −0.6 and −2.5. All were low for oxides with empty d shells, and TASK averaged −0.7 in oxides and fluorides. VASP gives the levels, and our own scripts find the band edges. Any check in GPAW calls Libxc through a wrapper of our own for LAK and HLE17, and makes some of its PAW files afresh."}, "values": {"band_gap_in_mTASK_in_eV": null, "excess_of_the_least_direct_gap_over_the_band_gap_in_mTASK_in_eV": null}, "structure": {"cell": {"a": 7.934, "b": 15.711, "c": 3.528, "beta": 100.12}, "sites": [["Gd", "2a", 0.0018, 0, -0.0058], ["Cd", "4b", 0.1435, 0.3874, 0.336], ["Cd", "4b", 0.2677, 0.1842, 0.6394], ["B", "2a", 0.3752, 0, 0.7082], ["B", "4b", 0.4579, 0.3036, 0.091], ["O", "2a", 0.2011, 0, 0.5849], ["O", "2a", 0.8224, 0, 0.4209], ["O", "4b", 0.0968, 0.1435, 0.0736], ["O", "4b", 0.298, 0.3255, 0.8963], ["O", "4b", 0.4614, 0.0764, 0.7691], ["O", "4b", 0.4797, 0.232, 0.3158]], "relaxed_in": "r²SCAN", "starting_structure": "a measured one from the Crystallography Open Database"}, "notes_on_the_results": {"notes": ["Band gap in mTASK, by VASP, on the structure and in the magnetic order that r²SCAN gave: not settled, since the electrons did not reach self-consistency. VASP's last run ended with a residual of 0.0427 in the density, where under 0.02 is needed."]}, "run_times": {"this_calculation": ["VASP, mTASK ground state and band-edge search, including its r²SCAN start, with its SCF unconverged (36 atoms, 24 k-points, spin-polarised): 2.9 h on 16 vCPUs (Intel Xeon)."]}}